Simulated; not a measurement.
{"formula": "ZnAl2O4", "space_group": "Fd-3m", "property": "point defect", "of": {"defect": "Li on Zn's site"}, "method": {"name": "r²SCAN supercell at one k-point, searched from several starting structures in PBEsol, corrected for its size, and set against HSE06's band edges, with the energies of the states that are stable or nearly so from a larger supercell of 182 atoms", "program": "VASP 6.6.1, with our DFT code for the band edges and the permittivity, and pydefect 0.10.1 for the correction", "known_error": "Twenty-four acceptors' levels were 0.26 eV from measured ones on average, and mostly too deep, and localised holes were up to 0.8 eV too deep; formation energies were 0.5 eV off for Schottky and Frenkel pairs, nearly all in halides, and a like calculation of neutral oxygen vacancies was 0.8 eV off; those tests had no larger supercell, with which 21 acceptors' error fell from 0.22 to 0.16 eV."}, "notes": ["Charges from +1 to −1 were calculated, in a supercell of 84 atoms whose images lie 9.9 Å apart. There, at one mean-value k-point, away from Γ, VASP relaxed ten defect structures with PBEsol, and then, with r²SCAN, the best at each charge that the defect held. A relaxation stops, often at its first step in the second functional, once it is predicted to gain under 4 meV more in the first or 8 meV in the second, and that gain is counted. One that runs out of steps may have up to 50 meV left. The size correction (after Kumagai and Oba) uses a static permittivity of 8.6.", "The remaining notes are on the crystal's structure and ground state.", "The gap in r²SCAN is typically 20 to 30% too narrow, by our tests."], "caution": "Some of these results are doubtful; see the notes after them.", "structure": {"origin_choice": 2, "cell": {"a": 8.079}, "sites": [["Zn", "8a", 0.125, 0.125, 0.125], ["Al", "16d", 0.5, 0.5, 0.5], ["O", "32e", 0.2641, 0.2641, 0.2641]], "relaxed_in": "r²SCAN", "starting_structure": "a measured one from the Crystallography Open Database"}, "values": {"host_band_gap_eV": 5.99, "stable_charges": [0, -1], "further_charges_may_be_stable": true, "transition_levels": [{"charges": "0/-1", "above_valence_band_eV": 1.21, "below_conduction_band_eV": 4.78, "kind": "hole localised at the defect"}], "formation_energy_with_fermi_level_at_valence_band_top_eV": {"0": 1.83, "-1": 3.04}, "formation_energy_with_fermi_level_in_mid_gap_eV": 0.05, "growth_for_these_energies": {"favours_the_defect": "most", "chemical_potentials_from_elements_at_0_K_eV": {"Li": -2.97, "Zn": -2.47}, "in_equilibrium_with": ["O₂ gas at 1000 K and 1 bar", "solid LiAl₅O₈ from the Materials Project", "solid LiAlO₂ from the Materials Project"]}, "unpaired_electrons": {"0": 1, "-1": 0}, "capture_of_a_carrier": {"charge_before": 0, "captures": "electron", "zero_phonon_line_eV": 4.78, "relaxation_energy_eV": 1.39, "mean_phonon_energy_meV": 74, "huang_rhys_factor": 18.8, "classical_barrier_to_nonradiative_capture_eV": 2.05, "emission_peak_if_radiative_eV": 3.38, "emission_width_at_300_K_eV": 0.8}}, "ground_state": {"method": "r²SCAN", "program": "our DFT code", "energy_above_hull_meV_per_atom": 0, "magnetic_order": "none"}, "notes_on_the_results": {"notes": ["Aligned by the mean electrostatic potential, HSE06's valence-band top lies 0.95 eV below r²SCAN's, and its conduction-band bottom 0.25 eV above r²SCAN's, whose gap is 4.79 eV with the supercell's settings. Unless it is said below, a deep level stays put while those edges move, so its depth changes by that edge's shift.", "With r²SCAN, VASP also relaxed the states that are stable or nearly so in a larger supercell, of 182 atoms whose images lie 12.8 Å apart, and corrected them likewise. That changed their energies by 0.00 eV at 0 with the hole trapped and +0.01 eV at −1. The results include those changes, while the structures, the relaxation that follows a capture and any other state's energy are the first cell's. Counting from the valence-band top, the first cell alone gave (0/−1) at 1.20 eV.", "At the level (0/−1) the hole is localised on a single O (one with 3 Al and 1 Li neighbours). Its energy is taken from the orbital that it empties, in the distorted cell with that orbital filled, since r²SCAN would spread it out, and moves with the valence-band top from r²SCAN to HSE06. It isn't known whether the defect can turn positive, since no starting structure put a second hole into the first one's distortion.", "At a charge of −1, it has 4 O at 1.95 Å, where Zn had 4 O at 1.95 Å. At a charge of 0 the defect has the localised hole. 71% of its orbital is on one O, with 13% in all on two more O nearby. The first O's 3 bonds to Al, of 1.88 Å, lengthen by 0.07 Å, and its bond to Li, of 1.95 Å, lengthens by 0.39 Å.", "At a charge of 0 the defect can capture an electron from the conduction-band bottom, which frees 4.78 eV. The atoms then move, by 1.5 amu^½ Å in mass-weighted distance, and give 1.39 eV to phonons, so the emission peaks at 3.38 eV. Of that relaxation, 0.42 eV is the correction for the cell's size, mostly for the ions' polarisation beyond it. The motion and its forces are only those within the cell. By the forces that set off that motion, the phonons' mean energy is 74 meV, and so the Huang–Rhys factor is 19. That makes the band 0.76 eV wide at half its height in the cold, and 0.80 eV at 300 K. The two states' parabolas cross 2.1 eV up, which is the classical barrier to capture without light. Any error in HSE06's gap passes into these energies. Stiff modes rule the phonons' mean energy, so the Huang–Rhys factor is a lower bound. In our tests in GaN, this method's emission peaks were 0.15 to 0.9 eV too low.", "Whether the perfect crystal traps a hole as deeply isn't known.", "With the Fermi level at the valence-band top, the formation energy is 3.28 eV at a charge of +1. By these runs that charge is never stable, and in a larger cell the defect may not keep it.", "O₂ is taken as no richer than at 1000 K and 1 bar, and all else is at 0 K. With the Fermi level less than 2.95 eV below the conduction-band bottom its energy is below zero, so it would form until it had pushed the Fermi level back.", "Only the nearest neighbours are listed, so longer bonds may be left out. HSE06 often makes so wide a gap too narrow, by a few tenths of an eV or, in the widest, by over 2 eV, so levels may lie further from one edge or both than is given, and one just inside the true gap may be missed. The edges' error also passes into the formation energies of charged states, and of those with a shallow or localised carrier."]}, "run_times": {"this_property": ["Our DFT code, r²SCAN single point (14 atoms, 4×4×4 k-mesh): 7 s on 4 vCPUs (Intel Xeon Platinum 8488C).", "Our DFT code, HSE06 single point (14 atoms, 4×4×4 k-mesh): 12 s on 16 vCPUs (AMD EPYC).", "Our DFT code, r²SCAN single point with band energies (14 atoms, 5×5×5 k-mesh, bands at 4 k-points): 7 s on 4 vCPUs (AMD EPYC).", "Our DFT code, r²SCAN DFPT Γ-point phonons, permittivity and Born charges with their ground state (14 atoms, 4×4×4 k-mesh, further k-points of its own for the field's response): 27 s on 4 vCPUs (Intel Xeon 6975P-C).", "pydefect, finite-size charge corrections, 14 runs: 2 to 5 s each on 4 vCPUs, summing to 38 s.", "Its runs, timed or not, include those on the perfect crystal, and any on an element, but not those behind its hull of competing phases."]}}